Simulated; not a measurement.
{"formula": "Cs2TlPaF8", "space_group": "I-4m2", "property": "Bader charges", "method": {"name": "r²SCAN, with Bader's analysis of the density", "program": "our DFT code", "known_error": "In our tests on over 100 crystals, our DFT code's and VASP's mean charges of an element differed by 0.01 e in the median, and by about 0.3 e at most, in perchlorates, where our DFT code's match a calculation with all the electrons."}, "notes": ["A Bader charge is not an oxidation state: in a salt it's usually smaller, and in an alloy it also counts how the atoms share the space.", "Our own script averages the atoms' charges, and gives any maximum of the density on a bond between two like atoms of a non-metal or metalloid to those atoms.", "The values leave out spin–orbit coupling.", "The remaining notes are on the crystal's structure and ground state.", "Few compounds of Pa have been made, so a missing competing phase is likelier than usual.", "Where empty 5f levels set the gap, that in r²SCAN can be far narrower than a hybrid functional's, and we haven't tested it against measurement.", "With spin–orbit coupling a gap in r²SCAN is usually too narrow, so it needn't be nearer the real one than the gap without."], "values": {"mean_charges_e": {"Cs": 0.93, "Tl": 0.91, "Pa": 3.28, "F": -0.76}, "mean_basin_volumes_Å3": {"Cs": 34.9, "Tl": 31.5, "Pa": 14.9, "F": 15.7}}, "structure": {"cell": {"a": 6.455, "c": 12.258}, "sites": [["Cs", "2a", 0, 0, 0], ["Cs", "2c", 0, 0.5, 0.25], ["Tl", "2b", 0, 0, 0.5], ["Pa", "2d", 0, 0.5, 0.75], ["F", "16j", 0.1954, 0.2989, 0.6455]], "relaxed_in": "r²SCAN", "starting_structure": "a calculated one from the Alexandria database"}, "ground_state": {"method": "r²SCAN", "program": "our DFT code", "energy_above_hull_meV_per_atom": 19, "magnetic_order": "none"}, "notes_on_the_results": {"notes": ["The basins leave out 5% of the cell, where the density is under 0.001 electrons per bohr³."]}, "run_times": {"this_property": ["Our DFT code, r²SCAN single point with Bader charges (12 atoms, 147 k-points): 31 s on 4 vCPUs (Intel Xeon)."]}}